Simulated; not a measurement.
{"title": "F₂ breaking the Ge–Ge back bond of (*Ge)(*Si)(*SiF)GeF, on Si₀.₅Ge₀.₅(100)-(2×1), with one F on each dimer atom, at site 5", "sort": "cleavage of a back bond", "process": "chemical etching, by neutral molecules or atoms in a vacuum, with no ions, light or solvent", "equation": "(*Ge)(*Si)(*SiF)GeF + F₂(g) → (*Si)(*SiF)GeF₂ + *GeF", "notation": "A star marks an atom that is bound to the rest of the solid, a dot a dangling bond, and (g) one molecule or atom in the gas.", "surface": "Si₀.₅Ge₀.₅(100)-(2×1), with one F on each dimer atom. It was made from the H-ended face, with F in place of each H.", "molecules": ["F₂, fluorine"], "series": [{"series": "A molecule breaks one of a surface atom's bonds (the proton's relay: none; the surface: Si₀.₅Ge₀.₅(100)-(2×1), with one F on each dimer atom; the site: 5; the bond: to *Ge (a back bond); the atom's end groups: F; the atom's bonds to the solid: 3)", "what_changes": "the etchant", "here": "F₂"}, {"series": "A molecule breaks one of a surface atom's bonds (the etchant: F₂; the proton's relay: none; the surface: Si₀.₅Ge₀.₅(100)-(2×1), with one F on each dimer atom; the site: 5; the atom's end groups: F; the atom's bonds to the solid: 3; the kind of bond: one to the solid)", "what_changes": "the bond", "here": "to *Ge (a back bond)"}, {"series": "A molecule breaks one of a surface atom's bonds (the etchant: F₂; the proton's relay: none; the atom's end groups: F; the atom's bonds to the solid: 3; the kind of bond: one to the solid)", "what_changes": "the surface and its site, and where an atom has unlike bonds the one that breaks", "here": "Si₀.₅Ge₀.₅(100)-(2×1), with one F on each dimer atom; site 5; (*Ge)(*Si)(*SiF)GeF; bond to *Ge (a back bond)"}, {"series": "A molecule breaks one of a surface atom's bonds (the etchant: F₂; the proton's relay: none; the surface: Si₀.₅Ge₀.₅(100)-(2×1), with one F on each dimer atom; the site: 5; the atom's end groups at first: F; the kind of bond: one to the solid; the earlier steps' gas: F₂)", "what_changes": "the number of earlier steps on that atom, and where an atom has unlike bonds the one that breaks", "here": "0, (*Ge)(*Si)(*SiF)GeF, bond to *Ge (a back bond)"}, {"series": "A molecule breaks one of a surface atom's bonds (the etchant: X₂; the proton's relay: none; the surface: Si₀.₅Ge₀.₅(100)-(2×1), with one X on each dimer atom; the site: atom 54, (*Ge)(*Si)(*SiX)GeX; the bond: to *Ge (a back bond); the atom's end groups: X; the atom's bonds to the solid: 3)", "what_changes": "the halogen X", "here": "F"}], "method": {"slab": "The slab was cut from the bulk crystal, with 7 atomic layers and an H-capped back. The lowest 2 layers and their H are held. For this record DFT relaxed all but the 32 held atoms of the slab's 80 (Ge₂₈Si₂₈H₁₆F₈), in a periodic cell of 11.07 by 11.07 Å at 90° (1.22 nm²) that is 25 Å high. The cell's sides and the held atoms' places were set beforehand, with our DFT code, another plane-wave PAW code.", "dft": "Plane-wave PAW DFT in VASP 6.6.1, with a cutoff of 500 eV, a 2×2 mesh of k-points shifted from Γ by 0.5 and 0.5 of a step, Gaussian smearing of 0.01 eV and a dipole correction. Each gas is one molecule in a box, at the same cutoff. The PAW datasets are VASP's F_GW_new, Ge_GW, Ge_d, H_GW and Si, whose projectors are applied in real space on slabs. Of an element's two, the one with the d shell as valence is for its atoms in the bonds that the search named, those that leave, those bound to N, O or F before the step, and a gas's. Structures were converged on r²SCAN+rVV10's own forces, to 0.03 eV/Å unless a doubt says otherwise, by our optimiser, in which a learned potential only chooses the next point. Each energy is then a single point from a fresh start, with its total moment held at a whole number. Where a closed shell on a slab had orbitals that polarise easily, or a narrow gap, a start with opposed moments was tried too, and a triplet if that won, if the gap was narrow or, in r²SCAN+rVV10, if one atom had filled and empty levels close together. A molecule with a small gap was tried at other total moments. Other methods began from r²SCAN+rVV10's moments, and on a slab kept an open shell's total. The lowest state is given, and that search can miss a lower one. The values in HSE06-D3(BJ), rev-vdW-DF2 and RPBE are such single points on r²SCAN+rVV10's structures, and not those methods' own minima or saddles. RPBE has no dispersion term, so can put a state that dispersion binds, as it does a large adsorbed molecule, far too high. The values on a finer k-mesh are single points on the same structures. Short launches in RPBE start each run, seed its spins, and print the charges of r²SCAN+rVV10's orbitals, which they then hold still. Their energies and forces, of which VASP can warn, aren't used. HSE06's exact exchange is on VASP's coarser grid (PRECFOCK = Fast), which by an estimate puts about 1% of such cases off by 0.02 to 0.05 eV, or over 10% of a small value.", "search": "Paths were searched with the potential PET-MAD (PET-MAD-S 1.6, learned from r²SCAN without spin), with D3(BJ) added. From 1 choice of reacting atoms it relaxed 80 poses with the bonds half made, tried to climb from 16 of them to saddles, and drove the bonds from 26 other starts, and found 0 paths. A path, or another reaction altogether, may exist. Beside those counts, a second search from 40 new starts, with another learned potential, offered DFT no further path. Paths that begin after some other reaction were refused. That was so for 23 of the first search's tries, so another reaction may come first. Products with no other broken bond were also sought from every side of the bond. In a further try DFT led the etchant to the bond along 2 open lines, which PET-MAD had helped to choose. On a line, one of the etchant's atoms was held near points 0.2 Å apart while the rest relaxed roughly, and was then let go. Saddles were sought freely from the humps of any line that ended as asked. Of 2 starts, none gave the step's new bonds with no other change, and 2 took the etchant to another atom or bond.", "zero_point_terms": "They are harmonic, from the vibrations of 10 atoms at and around the reacting bonds, with all the others held. DFT's are from central differences of 0.03 Å, which soften the turning of an X–H, so that a free H₂'s or HF's reads up to about 200i cm⁻¹. "}, "known_errors": ["Where 17 saddles from the same search were set against experiments, mostly for small molecules on silicon and metals, r²SCAN+rVV10's energy from the gas was off by 0.38 eV on average (70% of their mean size), and too low in 16. Against seven measured activation energies of eliminations from silanes, halodisilanes and germanes in the gas, r²SCAN+rVV10 with zero-point terms was off by 0.18 eV on average (8%), and missed our mark on the changes between like reactions (0.28 eV off, or about 100% of their mean size). On those molecules ωB97M-V (7%) and CCSD(T) (5%) met our marks. The highest step of one atom's removal didn't predict the measured activation energies of eight whole etches of Si and SiO₂, and missed our mark. Three of those, all by halogens or their atoms, had a stage for which no path to a stable product was found, and the other five were off by 0.8 eV on average (about 80%). These checks, and any counts of repeated searches, are from calculations in our DFT code, another code. The quickest 26 of 28 steps that were searched afresh in both codes had the same sort of outcome, though in one a search found only a part of the path. Their r²SCAN+rVV10 barriers and other energies differed by a mean 0.018 eV (under 2%), and by at most 0.05 eV but for two reaction energies (0.13 and 0.28 eV), whose searches probably found different products. The other 2 weren't compared.", "In a random 44 steps with a whole barrier, a harder search from another seed moved that by a mean 0.04 eV (3%), and lowered no highest saddle by over 0.05 eV, but in two it found only a barrier 0.3 or 0.5 eV (5 or 48%) higher. Of eight with a partial or stray path, it lowered one by 1.05 eV (75% of those barriers' mean). Of 11 with no barrier, it gave a saddle in one. ", "Energies are electronic ones, extrapolated to no smearing, with no zero-point, thermal or entropy terms and no spin–orbit coupling. They hold for this slab and coverage, and the slab's size wasn't varied for this case."], "doubts": ["In this step both of the molecule's halves form new bonds. A step in which one atom is taken and the rest escapes as a radical wasn't searched, and may be easier.", "The alloy is one random arrangement, with each layer half Ge and every dimer Si–Ge, whereas Ge gathers at a real face."], "reacting_bonds": {"mechanism_searched": "The reacting Ge atom gains F, and the Ge atom from which it parts gains F.", "where_the_product's_search_began": "directly", "bonds_to_form": ["Ge54–F81", "Ge46–F82"], "bonds_to_break": ["F81–F82", "Ge54–Ge46"]}, "outcome": "No path for this step was found, so the barrier is unknown. The search ended thus: “The search with the potential found no path.” The product is the lowest that a separate search with the potential found, relaxed by DFT.", "values": [{"quantity": "barrier", "definition": "No path was found.", "eV": null}, {"quantity": "reaction energy", "definition": "The energy of the surface after the step less that of the reactants apart. It's negative where the step releases energy.", "eV": {"r²SCAN+rVV10": -5.71, "HSE06-D3(BJ)": -5.37, "rev-vdW-DF2": -5.37, "RPBE": -4.72, "r²SCAN+rVV10 on a finer k-mesh": -5.71}, "agreement": "The slab's 3 methods with dispersion agree on the sign, and span 0.34 eV, or 6% of r²SCAN+rVV10's value. RPBE, without dispersion, has the same sign as r²SCAN+rVV10.", "zero_point_term_to_add_eV": {"r²SCAN+rVV10": 0.05}}], "states": {"about": "All of these are r²SCAN+rVV10's, unless a key names another method. An atom's number is its place in the cell, and a bonded neighbour is any atom within about 1.3 times the sum of the covalent radii, which at a saddle can be a mere contact. Energies count from the surface before the step, with any arriving gas far away. A slab's gap and edges are those of the whole thin slab at its k-points, surface states and underside included, so they aren't the material's own. Those points omit Γ, so they can overstate even the slab's gap, and serve only to compare states. Where a molecule has no bound empty level, its LUMO is a state of its box. The dipole is the whole cell's, and is positive where its positive end is on top. Bader's charges are left out where their basins were doubtful, and on a slab with covalent bonds between like atoms, where their signs can mislead. Hirshfeld's are on another scale, and are usually several times smaller. ", "in_order": [{"state": "the surface before the step", "is": "a minimum", "lengths_Å": {"Ge54–Ge46": 2.43}, "bonded_neighbours_Å": {"Ge46": "Si53 2.37, Ge54 2.43, Ge33 2.45, Ge38 2.45", "Ge54": "F78 1.75, Si43 2.40, Si55 2.47, Ge46 2.43"}, "hirshfeld_charges_e": {"Ge46": -0.01, "Ge54": 0.2}, "gap_eV": {"r²SCAN+rVV10": 1.41, "HSE06-D3(BJ)": 1.83}, "band_edges_from_the_vacuum_eV": {"r²SCAN+rVV10": {"highest_filled": -7.05, "lowest_empty": -5.64}, "HSE06-D3(BJ)": {"highest_filled": -7.37, "lowest_empty": -5.54}}, "dipole_e_Å": -1.4}, {"state": "the arriving gas", "is": "a molecule of F₂", "lengths_Å": {"F81–F82": 1.4}, "bonded_neighbours_Å": {"F81": "F82 1.40", "F82": "F81 1.40"}, "hirshfeld_charges_e": {"F81": 0.0, "F82": 0.0}, "homo_lumo_gap_eV": {"r²SCAN+rVV10": 4.66, "HSE06-D3(BJ)": 7.13}}, {"state": "the surface after the step", "is": "a minimum", "energy_eV": -5.71, "lengths_Å": {"Ge54–F81": 1.73, "Ge46–F82": 1.81, "F81–F82": 2.54, "Ge54–Ge46": 3.71}, "bonded_neighbours_Å": {"Ge46": "F82 1.81, Si53 2.38, Ge33 2.41, Ge38 2.44", "Ge54": "F81 1.73, F78 1.80, F82 2.32, Si55 2.45, Si43 2.45", "F81": "Ge54 1.73", "F82": "Ge46 1.81, Ge54 2.32"}, "hirshfeld_charges_e": {"Ge46": 0.15, "Ge54": 0.35, "F81": -0.22, "F82": -0.19}, "gap_eV": {"r²SCAN+rVV10": 1.59, "HSE06-D3(BJ)": 2.01}, "band_edges_from_the_vacuum_eV": {"r²SCAN+rVV10": {"highest_filled": -7.29, "lowest_empty": -5.7}, "HSE06-D3(BJ)": {"highest_filled": -7.65, "lowest_empty": -5.63}}, "dipole_e_Å": -1.54, "other_bonds_since_the_reactants": "Ge54–F82 formed"}]}, "structures": {"about": "Positions in Å of the reacting groups and the atoms that hold them, with the vacuum along +z. The minima and saddles are r²SCAN+rVV10's. The slab is periodic in its plane, so two bonded atoms may be printed a cell apart.", "the surface before the step": "Ge33 2.73 5.49 12.60; Ge38 -0.01 8.32 12.41; Si43 4.11 9.76 13.85; Ge46 1.31 6.95 13.96; Si53 -0.53 6.03 15.16; Ge54 2.26 8.89 15.09; Si55 0.49 10.62 15.10; F78 2.72 8.51 16.73", "the surface after the step": "Ge33 2.74 5.37 12.48; Ge38 0.02 8.34 12.41; Si43 4.12 9.84 13.99; Ge46 1.19 6.69 13.77; Si53 -0.57 5.99 15.20; Ge54 2.41 9.60 15.73; Si55 0.33 10.76 15.16; F78 2.91 11.05 16.68; F81 2.40 8.51 17.06; F82 2.49 7.51 14.73"}, "run_times": ["r²SCAN+rVV10 relaxation in VASP, with the learned potential PET-MAD choosing the steps (80 atoms): 667 s on 16 vCPUs (AMD EPYC).", "r²SCAN+rVV10 single point in VASP, after a rough start in RPBE, 16 runs (80 to 82 atoms): 238 to 2,410 s each on 32 vCPUs (AMD EPYC, Intel Xeon).", "search for the step's paths with the learned potential PET-MAD and D3(BJ), 2 runs (82 atoms): 470 to 4,717 s each on 16 vCPUs (AMD EPYC).", "starts for a second search with the learned potential PET-MAD and D3(BJ), 2 runs (82 atoms): 198 to 330 s each on 8 vCPUs (AMD EPYC, Intel Xeon).", "searches for saddles and their ends with a learned potential, and not DFT, 2 runs (82 atoms): 19 to 214 s each on one shared H100.", "search for the lowest product with the learned potential PET-MAD and D3(BJ) (82 atoms): 404 s on 16 vCPUs (AMD EPYC).", "r²SCAN+rVV10 relaxation in VASP, with the learned potential PET-MAD choosing the steps, 9 runs (80 to 82 atoms): 424 to 4,368 s each on 32 vCPUs (AMD EPYC, Intel Xeon).", "r²SCAN+rVV10 relaxation of a molecule in VASP, with the learned potential PET-MAD choosing the steps (2 atoms): 123 s on 8 vCPUs (AMD EPYC).", "r²SCAN+rVV10 single point of a molecule in VASP, after a rough start in RPBE, 2 runs (2 atoms): 45 to 95 s each on 8 vCPUs (AMD EPYC).", "rev-vdW-DF2 single point of a molecule in VASP, after a rough start in RPBE (2 atoms): 82 s on 8 vCPUs (AMD EPYC).", "RPBE single point of a molecule in VASP, after a rough start in RPBE (2 atoms): 48 s on 8 vCPUs (AMD EPYC).", "HSE06-D3(BJ) single point of a molecule in VASP, after a rough start in RPBE (2 atoms): 30 s on 8 vCPUs (AMD EPYC).", "rev-vdW-DF2 single point in VASP, after a rough start in RPBE, 4 runs (80 to 82 atoms): 191 to 375 s each on 16 vCPUs (AMD EPYC, Intel Xeon).", "RPBE single point in VASP, after a rough start in RPBE, 4 runs (80 to 82 atoms): 203 to 468 s each on 16 vCPUs (AMD EPYC, Intel Xeon).", "HSE06-D3(BJ) single point in VASP, after a rough start in RPBE, 4 runs (80 to 82 atoms): 672 to 2,832 s each on 32 vCPUs (AMD EPYC, Intel Xeon).", "r²SCAN+rVV10 force constants by finite differences in VASP, 4 runs (80 to 82 atoms): 4,612 to 6,874 s each on 32 vCPUs (AMD EPYC, Intel Xeon).", "r²SCAN+rVV10 force constants by finite differences in VASP (2 atoms): 323 s on 8 vCPUs (AMD EPYC).", "r²SCAN+rVV10 search for saddles and their ends in VASP, with the learned potential PET-MAD choosing the steps (82 atoms): 19,618 s on 32 vCPUs (Intel Xeon).", "search for open lines to the bond with the learned potential PET-MAD and D3(BJ) (82 atoms): 264 s on 16 vCPUs (Intel Xeon).", "r²SCAN+rVV10 search for a direct attack in VASP, with the learned potential PET-MAD choosing the steps, 2 runs (82 atoms): 4,847 to 5,246 s each on 32 vCPUs (AMD EPYC, Intel Xeon).", "search for an intact product with the learned potential PET-MAD and D3(BJ) (82 atoms): 311 s on 16 vCPUs (AMD EPYC)."]}